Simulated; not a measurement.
{"formula": "Sr3Rh2O7", "space_group": "I4/mmm", "property": "plasma frequency and Fermi velocity", "method": {"name": "r²SCAN", "program": "The DFT code and BoltzTraP2 26.3.1", "known_error": "In our tests on 28 metals, its plasma frequencies missed the measured ones by 13% in the median and were mostly too high, most of all in the magnets Fe and FeSn, at 1.7 and 2.6 times the measured."}, "notes": ["BoltzTraP2 interpolated the bands from 918 irreducible k-points. The sums over the Fermi surface are at 300 K, without spin–orbit coupling. The plasma frequency is Drude's, unscreened. All electrons are taken to have one mean free path λ, which isn't calculated. Correlations that make electrons heavier are left out.", "These are the figures of the magnetic order that is given, and can change much with that order.", "The remaining notes are on the crystal's structure and ground state.", "Without a U, r²SCAN can turn an insulating oxide or halide with moments into a metal.", "r²SCAN can give a metal moments that are too large, or that the real one lacks, and can choose the wrong order."], "caution": "The crystal's structure or ground state is in some doubt; see the notes after the results.", "values": {"plasma_frequency_eV": 2.99, "rms_fermi_velocity_1e5_m_per_s": 3.42, "resistivity_times_mean_free_path_1e-16_ohm_m2": 20.1, "lowest_plasma_frequency_eV": 0.3, "highest_plasma_frequency_eV": 3.65, "resistivity_times_mean_free_path_along_best_axis_1e-16_ohm_m2": 13.5, "resistivity_times_mean_free_path_along_worst_axis_1e-16_ohm_m2": null, "spin_polarisation_of_current_percent": -58}, "structure": {"cell": {"a": 3.902, "c": 20.579}, "sites": [["Sr", "2a", 0, 0, 0], ["Sr", "4e", 0, 0, 0.1846], ["Rh", "4e", 0, 0, 0.4007], ["O", "2b", 0, 0, 0.5], ["O", "4e", 0, 0, 0.3032], ["O", "8g", 0, 0.5, 0.0974]], "relaxed_in": "r²SCAN", "starting_structure": "a calculated one from the Alexandria database"}, "ground_state": {"method": "r²SCAN", "program": "dft", "energy_above_hull_meV_per_atom": 36, "magnetic_order": "ferromagnetic", "kind_of_order_is_decided_in_this_method": false}, "notes_on_the_results": {"notes": ["The plasma frequency is 3.65 eV in the ab plane and 0.30 along c, with a root mean square of 2.99.", "The resistivity times λ is 13.5 × 10⁻¹⁶ Ω m² in the ab plane and 1200 along c, with a harmonic mean of 20.1. A product of over 999 isn't given as a value, since it is only rough, and the k-mesh's noise can make it far too low.", "The mean plasma frequency is 1.36 eV for the majority spin and 2.66 eV for the minority spin, which add in squares. In these sums the two spins have 0.02 and 0.36 states per eV and atom, with root-mean-square velocities of 7.42 and 3.12 × 10⁵ m/s. With one relaxation time, the current's spin polarisation is 58%, in favour of the minority spin.", "The remaining notes are on the crystal's structure and ground state.", "Another structure of this formula, one from the Materials Project in space group Ccce, lies 27 meV per atom below the crystal.", "The magnetic order is undecided, since the lowest states are too close to rank with confidence.", "The ground state leaves out spin–orbit coupling, which is strong on Rh, and can change or remove the moments, and with them the order and any gap."]}, "run_times": {"this_property": ["r²SCAN single point with band energies, 8 runs (12 atoms, 784 k-points, spin-polarised): from 13 s (bands at 65 k-points) to 28 s (bands at 320 k-points) on 16 vCPUs (AMD EPYC), summing to 3.0 min.", "BoltzTraP2, band interpolation and Boltzmann transport, 4 runs (12 atoms, 16 bands): from 6 s (302 irreducible k-points) to 11 s (918 irreducible k-points) on 4 vCPUs (AMD EPYC), summing to 33 s.", "Together these used 50 vCPU-minutes."]}}